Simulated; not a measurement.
{"material": "amorphous SiO₂/largely crystalline HfO₂ with an oxide layer of Ce, at 3.6×10¹⁴ cations/cm²", "family": "thinner and thicker dipole layers between amorphous silica and largely crystalline hafnia", "design": {"dopant": "Ce", "codopant": null, "share": 50, "cations": 4}, "added_cations_1e14_per_cm2": {"Ce": 3.63}, "method": "Learned potentials made this structure. NEP89 quenched the two films, and PET-MAD relaxed them, and then, with every mass set to 25 u, melted the middle of the stack at 5000 K, held it at 3200 K for 4.5 ps, cooled it to 1400 K in 9 ps and then to 100 K, and relaxed it. r²SCAN at 500 eV (PAW, Γ point, dipole correction) then relaxed it for up to 12 steps, towards 0.12 eV/Å. Atoms tagged 0 stayed where the potentials put them, and those tagged 2 moved as one body. The undoped stacks' and crystalline oxides' values were calculated beforehand in the DFT code, with the same PAW files. A threshold shift is the vacuum step of a blank, which is the same stack with a layer of HfO₂, less this stack's. The blank's layer has as many cations as this one. What HSE06 adds to the blank is taken from a blank with eight. No cell was tested for whether bonds still join the silica to the hafnia.", "check_against_measurements": "At this dose the method failed its check. With La, Al and Y, mean shifts from the blank were 0.165 V off, where predicting no shift gives 0.166, though the three came out in the measured order. From the stack with no layer, which wasn't the check's zero, they were 0.05 V off. The measured values were interpolated or scaled from other doses, and the other elements and quantities are unchecked at this one. No measured shift was compared for Ce.", "limits": "There is no silicon channel, gate metal or fixed charge, and the layer was put at the interface by hand. The potentials have no explicit long-range electrostatics. PET-MAD's energies favour large dipoles more than r²SCAN's do, so it probably exaggerates differences between layers. The slab's free faces can set its gap. The melt's height is fixed by an assumed volume for each oxide, which the added thickness mostly repeats.", "note": "This is one small glass. Its step scatters from glass to glass by 0.6 to 1.2 V, depending on the layer, so only the mean of many is a prediction. A state's shares are as the DFT code divides it among the atoms, and another division would give other shares.", "zero_of_the_shifts": "The blank only adds HfO₂ to HfO₂, which should shift nothing, yet its vacuum step lies 0.21 ± 0.05 V from that of the stack with no layer, for an unknown cause. So the zero of these shifts is unsure by about that much, and those from the blank were mostly more negative than the measured ones.", "threshold_shift_of_all_cells_V": {"mean": -0.343, "standard_error": 0.061, "cells": 125, "mean_from_the_stack_with_no_layer": -0.133}, "r2SCAN": {"vacuum_step_hafnia_less_silica_eV": -0.827, "slab_gap_eV": 1.067, "highest_filled_state_shares": {"O": 0.96, "Si": 0.0, "Hf": 0.04, "Ce": 0.0}, "lowest_empty_state_shares": {"O": 0.03, "Si": 0.0, "Hf": 0.0, "Ce": 0.97}, "threshold_shift_V": -0.875, "largest_force_left_eV_per_angstrom": 0.113, "dopants": {"Ce": {"effective_coordination_number": 5.49, "oxygen_bond_angstrom": 2.24, "share_of_its_oxygens_on_Si": 0.44, "share_of_its_oxygens_on_Hf": 0.78}}, "Si_O_Si_bridges": 40, "oxygens_on_one_Si": 16, "O_O_bonds": 0}, "structure_from_the_learned_potentials": {"cell_angstrom": [10.5, 10.5, 28.0], "elements": "O Si Si O O Si Si O O Si O O Si O O O O O Si O O O O O O O O O Si O O Si O O O Si Si O O O Si O O O Si O O Si O O Si Si Si O Si O O O O Si O O Si Si Si O Si Si O O O O O O Hf O Hf Hf O O O O Hf Hf O Hf O O O O O O Hf Hf O O Hf Hf O O Hf O O Hf Hf O O O O Hf Hf O O Hf O O Hf O O O O O Hf O O Hf O Hf O Hf O O O O Hf O O O Hf O O O O Hf Ce O O Ce Ce O O O Ce O O O", "tags": "011101000001011010001111010101010000000011110111101000111001010111011001112211222121221112221211221122122221111211211122121212111222221211221121111111111111", "positions_angstrom": [[0.079, 10.281, 7.622], [9.006, 5.33, 13.442], [7.953, 5.459, 10.744], [1.258, 3.884, 9.798], [1.404, 2.57, 7.419], [6.831, 3.046, 9.121], [5.028, 10.358, 6.987], [2.867, 2.865, 5.308], [10.083, 4.404, 7.642], [9.795, 4.608, 6.031], [2.537, 8.238, 8.391], [6.96, 1.472, 9.667], [1.362, 2.436, 5.797], [8.825, 8.431, 11.948], [4.751, 1.069, 10.89], [9.0, 10.304, 5.463], [8.394, 6.816, 9.95], [5.268, 10.115, 8.566], [1.043, 3.939, 8.218], [8.203, 4.44, 5.68], [8.451, 9.379, 9.352], [6.613, 5.69, 11.692], [1.409, 1.892, 11.65], [10.49, 10.368, 12.151], [4.459, 1.349, 6.683], [9.269, 2.207, 11.769], [0.972, 0.906, 5.407], [5.251, 7.413, 13.265], [0.024, 10.211, 5.985], [1.422, 6.49, 10.104], [4.045, 9.175, 6.454], [5.279, 2.575, 11.401], [6.815, 3.069, 7.463], [0.403, 8.743, 5.464], [2.076, 5.134, 7.824], [9.358, 0.05, 8.675], [3.682, 5.298, 8.046], [0.218, 3.483, 5.27], [10.279, 6.094, 5.581], [7.656, 1.917, 5.344], [6.248, 6.124, 13.23], [2.435, 3.949, 14.767], [9.121, 5.221, 11.836], [4.142, 3.213, 12.338], [0.621, 7.326, 6.204], [3.657, 5.291, 9.689], [8.489, 3.989, 14.102], [5.887, 0.25, 9.937], [6.148, 9.533, 10.957], [2.228, 7.192, 5.993], [9.519, 9.451, 13.037], [4.264, 2.882, 6.154], [7.805, 0.562, 6.208], [8.265, 0.832, 7.754], [10.48, 1.259, 11.303], [5.493, 3.395, 10.003], [7.835, 4.213, 9.69], [6.435, 10.212, 6.204], [4.238, 3.925, 7.412], [10.44, 1.44, 15.925], [4.31, 6.599, 7.292], [0.163, 8.545, 10.043], [3.308, 7.849, 7.002], [2.178, 5.112, 10.447], [1.141, 7.686, 9.078], [10.126, 0.964, 9.75], [7.058, 3.302, 5.892], [9.071, 8.247, 10.354], [5.486, 5.102, 14.23], [5.545, 3.432, 5.275], [0.199, 7.421, 7.788], [10.423, 5.842, 13.97], [9.007, 0.768, 16.468], [10.341, 8.648, 14.169], [4.185, 3.736, 21.204], [0.303, 3.738, 22.678], [5.157, 8.948, 18.5], [4.267, 7.384, 15.298], [5.6, 5.49, 20.721], [3.07, 5.485, 20.916], [2.745, 0.234, 22.727], [4.008, 8.747, 16.814], [6.848, 1.984, 22.304], [10.349, 5.407, 18.535], [8.322, 5.486, 20.916], [6.849, 8.984, 22.305], [9.584, 7.217, 19.088], [10.313, 1.918, 14.394], [4.122, 3.044, 16.682], [7.994, 7.234, 22.728], [5.554, 3.738, 22.676], [5.598, 1.988, 20.719], [2.864, 4.67, 16.537], [1.6, 8.983, 22.306], [10.472, 2.619, 17.048], [9.35, 3.813, 19.096], [1.599, 5.484, 22.307], [4.186, 7.236, 21.206], [6.99, 5.076, 17.298], [6.236, 7.884, 15.685], [1.599, 1.985, 22.304], [0.303, 0.238, 22.678], [3.31, 1.456, 14.034], [9.436, 3.735, 21.204], [9.435, 7.237, 21.205], [0.303, 7.24, 22.68], [0.348, 1.989, 20.721], [7.779, 6.399, 13.97], [9.319, 0.157, 19.079], [2.249, 3.079, 12.983], [5.549, 5.601, 18.568], [3.072, 8.984, 20.916], [5.124, 0.803, 16.486], [7.646, 6.672, 16.399], [7.995, 0.234, 22.727], [1.642, 4.994, 18.015], [0.366, 7.13, 15.307], [4.601, 3.844, 19.047], [2.744, 7.232, 22.729], [3.071, 1.987, 20.915], [9.74, 6.036, 16.634], [8.321, 8.986, 20.916], [8.423, 2.102, 13.51], [2.745, 3.734, 22.73], [1.16, 0.392, 16.153], [9.435, 0.236, 21.203], [4.351, 0.25, 19.03], [5.161, 2.013, 18.266], [6.86, 9.909, 17.974], [4.184, 0.236, 21.204], [5.553, 0.24, 22.677], [0.35, 5.49, 20.722], [8.321, 1.986, 20.914], [5.552, 7.239, 22.68], [8.525, 8.871, 18.519], [0.35, 8.989, 20.72], [7.004, 1.956, 15.051], [4.434, 5.891, 16.805], [6.85, 5.484, 22.306], [5.6, 8.988, 20.722], [4.374, 7.201, 19.127], [8.8, 8.427, 16.604], [7.995, 3.734, 22.729], [8.97, 1.974, 18.28], [7.089, 10.279, 15.704], [3.283, 8.864, 14.24], [2.262, 6.625, 15.586], [5.171, 2.836, 14.609], [3.199, 0.094, 15.677], [2.153, 4.822, 12.003], [8.38, 10.409, 13.73], [5.551, 10.357, 14.04], [4.633, 9.533, 12.533], [6.88, 7.413, 18.341], [6.496, 2.45, 12.478], [7.057, 2.242, 18.042]]}, "structure_after_r2SCAN": {"cell_angstrom": [10.5, 10.5, 28.0], "elements": "O Si Si O O Si Si O O Si O O Si O O O O O Si O O O O O O O O O Si O O Si O O O Si Si O O O Si O O O Si O O Si O O Si Si Si O Si O O O O Si O O Si Si Si O Si Si O O O O O O Hf O Hf Hf O O O O Hf Hf O Hf O O O O O O Hf Hf O O Hf Hf O O Hf O O Hf Hf O O O O Hf Hf O O Hf O O Hf O O O O O Hf O O Hf O Hf O Hf O O O O Hf O O O Hf O O O O Hf Ce O O Ce Ce O O O Ce O O O", "tags": "011101000001011010001111010101010000000011110111101000111001010111011001112211222121221112221211221122122221111211211122121212111222221211221121111111111111", "positions_angstrom": [[0.079, 10.281, 7.622], [9.044, 5.34, 13.382], [7.97, 5.466, 10.695], [1.246, 3.906, 9.8], [1.404, 2.57, 7.419], [6.824, 3.051, 9.112], [5.028, 10.358, 6.987], [2.867, 2.865, 5.308], [10.083, 4.404, 7.642], [9.795, 4.608, 6.031], [2.537, 8.238, 8.391], [6.981, 1.48, 9.656], [1.362, 2.436, 5.797], [8.86, 8.456, 11.942], [4.784, 1.064, 10.889], [9.0, 10.304, 5.463], [8.424, 6.832, 9.928], [5.268, 10.115, 8.566], [1.043, 3.939, 8.218], [8.203, 4.44, 5.68], [8.459, 9.389, 9.364], [6.628, 5.703, 11.628], [1.478, 1.919, 11.595], [10.555, 10.402, 12.097], [4.459, 1.349, 6.683], [9.343, 2.262, 11.699], [0.972, 0.906, 5.407], [5.289, 7.422, 13.2], [0.024, 10.211, 5.985], [1.45, 6.508, 10.127], [4.045, 9.175, 6.454], [5.296, 2.582, 11.401], [6.815, 3.069, 7.463], [0.403, 8.743, 5.464], [2.076, 5.134, 7.824], [9.358, 0.05, 8.675], [3.682, 5.298, 8.046], [0.218, 3.483, 5.27], [10.279, 6.094, 5.581], [7.656, 1.917, 5.344], [6.287, 6.129, 13.17], [2.346, 3.966, 14.792], [9.133, 5.194, 11.778], [4.167, 3.186, 12.367], [0.621, 7.326, 6.204], [3.664, 5.296, 9.686], [8.585, 4.003, 14.086], [5.911, 0.264, 9.92], [6.182, 9.536, 10.93], [2.228, 7.192, 5.993], [9.579, 9.499, 12.991], [4.264, 2.882, 6.154], [7.805, 0.562, 6.208], [8.265, 0.832, 7.754], [10.547, 1.296, 11.248], [5.48, 3.384, 9.988], [7.824, 4.23, 9.644], [6.435, 10.212, 6.204], [4.238, 3.925, 7.412], [10.507, 1.578, 15.855], [4.31, 6.599, 7.292], [0.181, 8.555, 10.034], [3.308, 7.849, 7.002], [2.19, 5.111, 10.45], [1.145, 7.677, 9.073], [10.159, 0.973, 9.715], [7.058, 3.302, 5.892], [9.093, 8.255, 10.35], [5.535, 5.094, 14.152], [5.545, 3.432, 5.275], [0.199, 7.421, 7.788], [10.481, 5.875, 13.837], [9.048, 0.958, 16.367], [10.412, 8.699, 14.117], [4.141, 3.895, 21.103], [0.259, 3.898, 22.577], [5.157, 9.089, 18.468], [4.343, 7.454, 15.235], [5.557, 5.65, 20.62], [3.027, 5.645, 20.815], [2.701, 0.394, 22.626], [4.106, 8.847, 16.712], [6.805, 2.144, 22.203], [10.358, 5.581, 18.467], [8.278, 5.645, 20.815], [6.806, 9.143, 22.203], [9.524, 7.363, 18.979], [10.441, 2.005, 14.294], [4.208, 3.186, 16.585], [7.95, 7.393, 22.627], [5.51, 3.898, 22.575], [5.554, 2.148, 20.618], [2.89, 4.763, 16.488], [1.556, 9.142, 22.205], [10.569, 2.767, 16.962], [9.356, 3.984, 18.983], [1.556, 5.644, 22.206], [4.142, 7.395, 21.104], [7.093, 5.266, 17.294], [6.306, 7.977, 15.551], [1.556, 2.144, 22.203], [0.26, 0.398, 22.576], [3.322, 1.529, 14.06], [9.393, 3.895, 21.103], [9.392, 7.396, 21.103], [0.259, 7.399, 22.579], [0.305, 2.148, 20.62], [7.818, 6.404, 13.892], [9.292, 0.336, 18.986], [2.235, 3.082, 13.012], [5.569, 5.764, 18.492], [3.028, 9.144, 20.815], [5.148, 0.972, 16.352], [7.72, 6.841, 16.356], [7.951, 0.393, 22.626], [1.653, 5.198, 17.924], [0.488, 7.141, 15.156], [4.584, 4.003, 18.932], [2.7, 7.392, 22.628], [3.027, 2.146, 20.814], [9.802, 6.249, 16.517], [8.277, 9.145, 20.815], [8.51, 2.136, 13.44], [2.702, 3.894, 22.629], [1.19, 0.494, 16.117], [9.391, 0.396, 21.102], [4.323, 0.406, 18.91], [5.187, 2.165, 18.209], [6.833, 10.093, 17.901], [4.141, 0.395, 21.102], [5.509, 0.399, 22.576], [0.307, 5.649, 20.621], [8.278, 2.146, 20.813], [5.509, 7.398, 22.579], [8.5, 9.052, 18.476], [0.306, 9.148, 20.619], [7.078, 1.971, 14.946], [4.494, 5.981, 16.709], [6.806, 5.644, 22.205], [5.556, 9.148, 20.62], [4.342, 7.338, 19.025], [8.737, 8.66, 16.562], [7.952, 3.894, 22.628], [9.006, 2.147, 18.175], [7.11, 10.363, 15.652], [3.318, 8.926, 14.165], [2.37, 6.654, 15.457], [5.228, 2.853, 14.58], [3.214, 0.149, 15.654], [2.204, 4.817, 12.007], [8.459, 10.472, 13.679], [5.583, 10.398, 13.941], [4.642, 9.52, 12.46], [6.84, 7.605, 18.279], [6.561, 2.475, 12.42], [7.075, 2.398, 17.964]]}, "run_times": ["melt and quench of 2 cells with the learned potential PET-MAD, 64 runs (156 atoms): 2,606 to 5,207 s each on 4 vCPUs (AMD EPYC, Intel Xeon).", "r²SCAN relaxation, 128 runs (156 atoms): 310 to 4,120 s each on 16 vCPUs (AMD EPYC, Intel Xeon).", "HSE06 single point, 4 runs (156 atoms): 414 to 1,351 s each on 16 vCPUs (AMD EPYC)."]}